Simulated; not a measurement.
{"formula": "ErAu2", "space_group": "I4/mmm", "property": "relaxed structure and ground state", "method": {"name": "r²SCAN+rVV10", "program": "our DFT code", "spin_orbit_shift_from": {"band gap": "r²SCAN+SOC in VASP"}, "in_general": "The crystal is relaxed with density functional theory in our DFT code, a plane-wave PAW code, using r²SCAN+rVV10, with spin. That is r²SCAN, a meta-GGA functional, with the nonlocal rVV10 term for dispersion forces. DFT starts from a learned potential's guess (PET-MAD or PET-OMat) where that lies near the starting structure, and from the starting structure too where the guess goes far. A few collinear magnetic orders are tried wherever a moment survives, and the relaxation keeps the starting symmetry unless such an order lowers it. All this is at 0 K, for perfectly ordered crystals, without zero-point energy, spin–orbit coupling or a Hubbard U.", "caveats": ["Holding 4f in the core leaves false steps in formation energy. Beyond La's own error against measurement, our sesquioxides in plain r²SCAN are bound too weakly by 0.4 eV for each Pr, 0.25 for Nd and 0.1 for Sm, and too strongly by up to 0.1 for Tb to Er and 0.2 for Tm.", "The steps are smaller in alloys. The energy above competing phases mostly cancels these steps. A frozen 4f shell overstates the lanthanides' contraction. In our r²SCAN tests against measured cells, insulators' volumes were typically 2% too large with Pr or Nd and 1 to 2% too small with Dy to Tm, against 0.5% too large with Y, La or Lu.", "Our PAW files hold the 4f electrons of Er in the core, as those of a trivalent ion, so its 4f moments and levels are left out unless a method treats that shell by name."]}, "notes": ["Er is calculated as trivalent, with its 4f electrons held in the core, so their moment and levels are left out. Its PAW file is pslibrary's, regenerated by Quantum ESPRESSO 7.5's atomic code with an added f projector that was set by agreement with VASP.", "Holding 4f in the core leaves false steps in formation energy. Beyond La's own error against measurement, our sesquioxides in plain r²SCAN are bound too weakly by 0.4 eV for each Pr, 0.25 for Nd and 0.1 for Sm, and too strongly by up to 0.1 for Tb to Er and 0.2 for Tm. Gd's and Lu's, with 4f in the valence, are 0.15 and 0.2 too weak on that scale. The steps are smaller in alloys. The energy above competing phases mostly cancels these steps. A frozen 4f shell overstates the lanthanides' contraction. In our r²SCAN tests against measured cells, insulators' volumes were typically 2% too large with Pr or Nd and 1 to 2% too small with Dy to Tm, against 0.5% too large with Y, La or Lu."], "values": {"volume_Å3_per_atom": 19.87, "density_g_per_cm3": 15.63, "band_gap_eV": 0.0, "band_gap_with_spin_orbit_eV": 0.0, "magnetic_order_without_4f_moments": "none"}, "structure": {"cell": {"a": 3.66, "c": 8.9}, "sites": [["Er", "2a", 0, 0, 0], ["Au", "4e", 0, 0, 0.335]], "relaxed_in": "r²SCAN+rVV10", "starting_structure": "a measured one from the Crystallography Open Database", "before_relaxation": {"space_group": "I4/mmm", "cell": {"a": 3.662, "c": 8.92}, "sites": [["Er", "2a", 0, 0, 0], ["Au", "4e", 0, 0, 0.333]]}}, "measured": ["Measured at an unlisted temperature: a = 3.662 Å and c = 8.920 Å (Atoji, The Journal of Chemical Physics, 1972; COD 1510393). The relaxed volume is 0.3% smaller. In the measured cell, the relaxed fractional coordinates put every atom within 0.02 Å of its measured place."], "notes_on_the_results": {"notes": ["Relaxed ErAu₂: space group I4/mmm, 3 atoms in the primitive cell, 19.87 Å³ per atom, 15.63 g/cm³", "Neighbours: Er has 10 Au at 2.98 Å and 4 Er at 3.66 Å. Au has 5 Au (1 at 2.94 and 4 at 3.00 Å) and 5 Er at 2.98 Å.", "Formation energy: −0.967 eV per atom, from hcp Er (space group P6_3/mmc) and fcc Au (space group Fm-3m).", "Magnetism: no moments. No lower state came from starting with parallel spins. Er's 4f moment is left out, since its 4f electrons are held in the core.", "Band gap (r²SCAN+rVV10): none, so it is a metal. The density of states at the Fermi level, averaged over about 0.1 eV, is 0.32 per eV per atom.", "In VASP's r²SCAN it is a metal with spin–orbit coupling and without it. The coupling hardly changes the density of states at the Fermi level.", "In VASP's r²SCAN the coupling raises the formation energy by 0.004 eV per atom, which would take the value in our DFT code's r²SCAN+rVV10 to −0.963."]}, "run_times": {"this_calculation": ["Our DFT code, r²SCAN+rVV10 single point, 4 runs (3 atoms): from 5 s (147 k-points, spin-polarised) to 6 s (512 k-points, spin-polarised, light settings) on 4 vCPUs (Intel Xeon), summing to 22 s.", "Our DFT code, r²SCAN+rVV10 relaxation (3 atoms, 600 k-points, 5 steps): 8 s on 4 vCPUs (Intel Xeon).", "Our DFT code, r²SCAN+rVV10 relaxation (3 atoms, 3,888 k-points, 4 steps): 7 s on 16 vCPUs (AMD EPYC).", "Our DFT code, r²SCAN+rVV10 single point with band energies (3 atoms, 864 k-points, bands at 336 k-points): 9 s on 4 vCPUs (Intel Xeon)."]}}